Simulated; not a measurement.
{"fragment": "PH2", "formula": "PH2", "face": "Pt(111)", "about": "Part of a network of reactions for the thermal atomic layer deposition of Pt on itself. The slab was cut from the crystal at rev-vdW-DF2's lattice (a = 3.954 Å), and is 6.8 Å thick, with its lowest 50% of atoms held. In rev-vdW-DF2's tests of this slab with Cl, CO and an adatom, a finer k-mesh than the energies' moved an energy of adsorption by up to 0.02 eV (1.5%), a wider cell (where the site was the same) by 0.03 eV (1.7%), and more held layers by 0.04 eV (2.7%), where the percentages are of those energies' mean size.", "method": "Plane-wave PAW DFT. rev-vdW-DF2 made the structures and vibrations, from starts that learned potentials proposed, and r²SCAN+rVV10, optB88-vdW and RPBE are single points on those structures. optB88-vdW is close kin to rev-vdW-DF2, so their agreement shows little, and RPBE has no dispersion, so it binds large fragments too weakly. A star marks what is adsorbed. Each fragment is alone in its cell on a clean face, where a film that grows is crowded and rough. Energies are electronic, with no zero-point energy unless they say so. The slab is Pt76, with its lowest 38 atoms held, in a cell of 1.29 nm² by 22.5 Å, with a dipole correction. Its k-mesh is 2×2 shifted for structures and 3×3 shifted for energies, which are extrapolated from a Gaussian smearing of 0.2 eV. Each energy had a search for lower electronic states. rev-vdW-DF2's also tested for a magnet, and the other methods have spin only where it found one. Free molecules and solids were relaxed in rev-vdW-DF2 too, in cells and meshes of their own, and each method has one cutoff for them and the slab. Atoms count as bonded within 1.22 times the sum of their covalent radii plus 0.1 Å, and hollows of different stacking aren't told apart. Wavenumbers are with the slab held still, so by the reduced mass the stretch of a bond to one of its atoms is too low, by up to about half where that atom is much the lighter.", "search": "The learned potential PET-MAD relaxed 32 starts, which were made by docking it at random sites. It then tried 16 changes to the lowest. Another learned potential relaxed 96 more starts. DFT relaxed 1 of the proposed structures.", "known_errors": ["Against 9 binding energies of H, O and small molecules on Ru, Rh and Ir, derived from measurements, the mean absolute error was 0.33 eV (29% of the mean size) in rev-vdW-DF2, 0.49 (43%) in r²SCAN+rVV10, 0.33 (29%) in optB88-vdW and 0.29 (25%) in RPBE. In rev-vdW-DF2, all of them were too strong. RPBE's error is mostly that of NH₃ and two alkanes, which it binds too weakly or not at all. In rev-vdW-DF2, 7 differences between them of over 0.2 eV (0.61 on average) were 25% off, and 100% had the right sign. So rev-vdW-DF2 missed our pass mark (0.2 eV and 25%, with differences under 50% off and 85% right in sign). Trends between faces are barely tested. No measured case had a halogen, a precursor or a large ligand, or was on Mo or a compound.", "A random 75 early fragments were searched again, about three times as hard and from another seed. In rev-vdW-DF2 that found a state over 0.1 eV lower (3% of a mean formation energy) in 6 of them, by at most 0.8 eV. The larger ones among them had had about 50 to 65 starts on PET-MAD, where later ones have 112."], "first_starts_that_became_something_else_on_PET-MAD": {"2 H* + P*": 17}, "formation_energy_eV": {"reaction": "PH3(g) → PH2* + 0.5 H2(g)", "rev-vdW-DF2": -2.09, "r²SCAN+rVV10": -2.44, "optB88-vdW": -1.99, "RPBE": -1.46, "range": "0.98 eV, 49% of their mean size (0.45 eV without RPBE)", "signs": "agree"}, "in_rev-vdW-DF2": {"bonded": "P to 2 Pt", "bonds_to_the_slab_Å": {"P1–Pt(s)": [2.24, 2.24]}, "own_bonds_Å": {"P1–H2": 1.42, "P1–H3": 1.42}, "bader_charge_e": 0.44, "bader_charges_e": {"P1": 1.3, "H2": -0.43, "H3": -0.43}, "work_function_eV": {"clean": 5.95, "with_it": 5.46}, "d_band_centre_of_the_bonded_atoms_when_clean_eV": -2.18, "largest_move_of_a_slab_atom_Å": 0.17, "wavenumbers_cm-1": "94 288 359 507 530 601 1062 2317 2334", "structure_Å": "P1 0.00 0.00 1.81; H2 -0.45 -1.02 2.69; H3 0.43 0.98 2.74; Pt(s) -1.32 0.70 0.13; Pt(s) 1.42 -0.48 0.14"}, "run_times": ["a search for a fragment's poses with the learned potential PET-MAD (79 atoms): 189 s on 16 vCPUs (Intel Xeon).", "relaxations with a learned potential, and not DFT (79 atoms): 11 s on one shared H100.", "rev-vdW-DF2 relaxation of a slab, 2 runs (76 to 79 atoms): 85 to 99 s each on 16 vCPUs (Intel Xeon).", "rev-vdW-DF2 single point on a slab, with a search for lower electronic states, 3 runs (76 to 79 atoms): 46 to 482 s each on 16 vCPUs (AMD EPYC, Intel Xeon).", "r²SCAN+rVV10 single point on a slab, with a search for lower electronic states, 2 runs (76 to 79 atoms): 203 to 208 s each on 16 vCPUs (AMD EPYC).", "optB88-vdW single point on a slab, with a search for lower electronic states, 2 runs (76 to 79 atoms): 55 to 71 s each on 16 vCPUs (AMD EPYC).", "RPBE single point on a slab, with a search for lower electronic states, 2 runs (76 to 79 atoms): 68 to 78 s each on 16 vCPUs (AMD EPYC, Intel Xeon).", "rev-vdW-DF2 force constants of an adsorbate by finite differences in the DFT code (79 atoms): 315 s on 16 vCPUs (AMD EPYC)."]}